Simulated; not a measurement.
{"formula": "VCl2", "space_group": "P-3m1", "property": "relaxed structure and ground state", "method": {"name": "rVV10", "program": "VASP 6.6.1", "in_general": "The crystal is relaxed with density functional theory in VASP, a plane-wave PAW code, using rVV10, a nonlocal van der Waals functional, with spin. DFT starts from a learned potential's guess (PET-MAD or PET-OMat) where that lies near the starting structure, and from the starting structure too where the guess goes far. A few collinear magnetic orders are tried wherever a moment survives, and the relaxation keeps the starting symmetry unless such an order lowers it. All this is at 0 K, for perfectly ordered crystals, without zero-point energy, spin–orbit coupling or a Hubbard U. VASP gives the energies, forces and stresses, and our own optimiser moves the atoms and the cell, with the stress corrected for the finite cutoff.", "caveats": ["This functional's exchange is a GGA's, which makes a magnetic insulator's gap far too narrow, or closes it. In our test rev-vdW-DF2 gave NiCl₂ 1.0 eV, where HSE06 gave 4.2."]}, "notes": ["This functional's exchange is a GGA's, which makes a magnetic insulator's gap far too narrow, or closes it. In our test rev-vdW-DF2 gave NiCl₂ 1.0 eV, where HSE06 gave 4.2."], "caution": "Some of these results are doubtful; see the notes after them.", "values": {"volume_Å3_per_atom": 20.99, "density_g_per_cm3": 3.21, "formation_energy_eV_per_atom": -1.381, "band_gap_eV": 1.56, "least_direct_gap_eV": 1.56, "magnetic_order": "antiferromagnetic", "net_spin_moment_μB_per_formula_unit": 0.0, "largest_atomic_spin_moment_μB": 2.31}, "structure": {"cell": {"a": 3.545, "c": 5.789}, "sites": [["V", "1a", 0, 0, 0], ["Cl", "2d", "1/3", "2/3", 0.2447]], "relaxed_in": "rVV10", "starting_structure": "a calculated one from the Materials Project", "before_relaxation": {"space_group": "P-3m1", "cell": {"a": 3.639, "c": 6.091}, "sites": [["V", "1a", 0, 0, 0], ["Cl", "2d", "1/3", "2/3", 0.2217]]}}, "measured": ["Measured at an unlisted temperature: a = 3.600 Å and c = 5.830 Å (Acta Chemica Scandinavica 13, 2146, 1959; COD 1528165). The relaxed volume is 3.7% smaller. Only the cell is compared, since that entry's coordinates are uncertain."], "notes_on_the_results": {"notes": ["Relaxed VCl₂: space group P-3m1, 3 atoms in the primitive cell, 20.99 Å³ per atom, 3.21 g/cm³", "Neighbours: V has 6 Cl at 2.49 Å [VCl₆ octahedron]. Cl has 3 V at 2.49 Å. The shortest V–V distance is 3.54 Å.", "The strongest bonds, judged by their lengths, form layers, and the shortest contact between those is Cl–Cl at 3.60 Å.", "Formation energy: −1.381 eV per atom, from bcc V (space group Im-3m) and Cl₂ molecules.", "Magnetism: antiferromagnetic, with no net moment. Spins are opposed in 2/3 of the V–V pairs at 3.54 Å. The moments within atomic spheres, whose radii are about 0.4 of each atom's shortest bond and so grow with it, are V ±2.31 μB.", "This is the lowest state found from nine collinear starts. On the structure relaxed from parallel spins, rougher runs with fewer k-points give the states these energies in meV per V, by the share of V–V pairs that are opposed: this order (2/3 at 3.66 Å, all at 5.59 Å and 1/3 at 6.35 Å), −60; 2/3 at 3.66 Å, half at 5.59 Å and 1/3 at 6.35 Å, −60; 2/3 at 3.66 Å, none at 5.59 Å and 1/3 at 6.35 Å, −60; 2/3 at 3.66 Å, all at 5.59 Å and 2/3 at 6.35 Å, −59; parallel, 0. With each relaxed and with the full k-points, this state lies 100 meV per V below parallel spins. The list leaves out further states, from −59 up.", "By our own fit to the orders' energies, the V–V pairs at 3.66 Å favour opposed spins, yet this order has 1/3 of them parallel. So a non-collinear order, which this search leaves out, is likely to be lower on the undistorted crystal, although this order's distortion can make up for that.", "This order strains the crystal by up to 1.3% and shifts atoms by up to 0.08 Å, which is averaged out in the structure above.", "Band gap (rVV10): 1.56 eV, direct. That is in the zone of the magnetic cell, which is 4 times as large as the crystal's primitive cell and folds its bands."]}, "run_times": {"this_calculation": ["VASP, rVV10 single point, 13 runs (light settings): from 13 s (3 atoms, 100 k-points) to 3.1 min (12 atoms, 48 k-points, spin-polarised) on 16 vCPUs, summing to 16 min.", "The learned potential PET-OMat, finite-difference Hessian to precondition DFT's relaxation, 7 runs: from 8 s to 11 s (both of those: 3 atoms) on 4 vCPUs (AMD EPYC), summing to 67 s.", "VASP, rVV10 relaxation, 7 runs (spin-polarised): from 76 s (3 atoms, 100 k-points, 3 steps) to 17 min (12 atoms, 128 k-points, 3 steps) on 16 vCPUs, summing to 48 min.", "VASP, rVV10 single point with band energies (12 atoms, 128 k-points, bands at 156 k-points, spin-polarised): 11 min on 16 vCPUs (AMD EPYC).", "Together these used 20 vCPU-hours."]}}